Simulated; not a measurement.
{"formula": "CaCo(AsO4)(OH)", "space_group": "P2_12_12_1", "property": "magnetic ordering temperature, exchange couplings and magnons", "method": {"name": "r²SCAN+U (U = 2.3 eV on Co) fit to collinear orders' energies, with a classical Monte Carlo", "program": "The DFT code and UppASD 6.0.2", "known_error": "On oxides and fluorides with a U it was mostly too low, and came within a quarter of the measured ordering temperature for 7 of 9 in our first test but only 1 of 11 in a second, where it gave 0.1 to 2 times the measured one, and it was far too high for a ferromagnetic iodide."}, "notes": ["The couplings are from the energies of collinear orders, with the relaxed crystal held. 20 runs were made, in cells of up to 72 atoms. The k-meshes have 12 to 24 points.", "The magnons are from linear spin-wave theory without anisotropy.", "The Curie–Weiss temperature is much rougher than an ordering temperature, and can have the wrong sign where couplings compete.", "A coupling's neighbours are the number of such pairs that an atom of its first site has, on average.", "With the same couplings, quantum spins S would have mean-field and Curie–Weiss temperatures (S + 1)/S times as large as these classical ones.", "With a U the couplings and magnons may still be too strong. Classical spins order too low, which can hide that in the temperature.", "The remaining notes are on the crystal's structure and ground state.", "In our tests on oxides, the gap in r²SCAN with a U missed measured ones by 0.5 eV on average, and was about as often too wide as too narrow.", "r²SCAN+U can choose the wrong magnetic order, or give one to a crystal that really has none."], "values": {"neel_temperature_K": 17, "mean_field_temperature_K": 22, "curie_weiss_temperature_K": -10, "model_keeps_the_order": true, "magnon_bandwidth_meV": 5.3, "fastest_magnon_speed_km_per_s": 1.9, "slowest_magnon_speed_km_per_s": 1.3, "mean_spins_with_what_they_induce_μB": {"Co": 3.0}, "chief_couplings": [{"pair": "Co–Co", "distance_Å": 2.97, "neighbours": 2, "spins": "parallel", "J_meV": 0.93}, {"pair": "Co–Co", "distance_Å": 5.77, "neighbours": 2, "spins": "opposed", "J_meV": 0.09}, {"pair": "Co–Co", "distance_Å": 5.93, "neighbours": 2, "spins": "parallel", "J_meV": -0.16}, {"pair": "Co–Co", "distance_Å": 5.93, "neighbours": 2, "spins": "opposed", "J_meV": -0.05}, {"pair": "Co–Co", "distance_Å": 6.45, "neighbours": 2, "spins": "opposed", "J_meV": -1.07}, {"pair": "Co–Co", "distance_Å": 6.51, "neighbours": 2, "spins": "opposed", "J_meV": -0.07}, {"pair": "Co–Co", "distance_Å": 6.61, "neighbours": 2, "spins": "opposed", "J_meV": -0.17}, {"pair": "Co–Co", "distance_Å": 6.66, "neighbours": 2, "spins": "opposed", "J_meV": -0.84}]}, "structure": {"cell": {"a": 5.929, "b": 7.502, "c": 8.976}, "sites": [["Ca", "4a", 0.0235, 0.1299, 0.3296], ["Co", "4a", 0.2445, 0.2586, 0.9938], ["H", "4a", 0.0179, 0.9879, 0.0235], ["As", "4a", 0.0175, 0.6209, 0.821], ["O", "4a", 0.0057, 0.1024, 0.0746], ["O", "4a", 0.0105, 0.9457, 0.5584], ["O", "4a", 0.0921, 0.7894, 0.9362], ["O", "4a", 0.2316, 0.149, 0.7697], ["O", "4a", 0.2423, 0.6019, 0.7049]], "relaxed_in": "r²SCAN+U (U = 2.3 eV on Co)", "starting_structure": "a measured one from the Crystallography Open Database"}, "ground_state": {"method": "r²SCAN+U", "program": "dft", "energy_above_hull_meV_per_atom": 0, "magnetic_order": "antiferromagnetic"}, "notes_on_the_results": {"notes": ["They are fitted to E = −Σ J e·e over pairs of unit vectors, so a positive J favours parallel spins. There are 8 couplings, out to 6.7 Å, which take in those of longer bonds. The fit misses the energies by 0.01 meV per spin, where those energies span 6.2 meV per spin.", "All of one atom's couplings add up to: Co +5.75 meV. In such a sum each counts as positive where it favours this order. In the model, parallel spins lie 4.2 meV per spin above this order, with the structure held.", "In the model this order is stable against every small turn, so no spiral, canting or other order lies lower."]}, "run_times": {"this_property": ["r²SCAN+U single point, 19 runs (spin-polarised): from 19 s (36 atoms, 24 k-points) to 61 s (72 atoms, 18 k-points) on 16 vCPUs (AMD EPYC), summing to 12 min.", "r²SCAN+U single point (36 atoms, 24 k-points, spin-polarised): 61 s on 4 vCPUs (AMD EPYC).", "UppASD, classical Heisenberg Monte Carlo temperature scan with the model's ground state and spin waves (4 spins and 32 couplings per cell, supercells of some thousands of spins): 24 s on 16 vCPUs (Intel Xeon).", "Together these used 3.3 vCPU-hours."]}}